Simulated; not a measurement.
{"formula": "MgZnMo2N4", "space_group": "P-3m1", "property": "spin–orbit splittings at the band edges", "method": {"name": "r²SCAN with spin–orbit coupling", "program": "dft", "known_error": "In our tests on 11 semiconductors with no atom heavier than tellurium, r²SCAN's split-off energies were typically 5% under the measured ones (in Carrier and Wei, arXiv:cond-mat/0403409), while its gaps are usually too narrow, and its spin splittings have had only one test against measurement (Sakano et al., arXiv:1205.3005)."}, "notes": ["The bands, and so the gap, were made self-consistent with spin–orbit coupling, with no atom moved.", "The crystal has an inversion, which with time reversal keeps every level twofold, so no band's spins are split.", "Coordinates of k are in the reciprocal axes of the conventional cell."], "values": {"r²SCAN_gap_without_the_coupling_eV": 0.9, "r²SCAN_gap_with_the_coupling_eV": 0.9, "valence_top_at": "Γ", "conduction_bottom_at": "near k = (0.15, 0.15, 0)", "valence_spin_splitting_meV": 0, "valence_spin_splitting_coefficient_α_eV_Å": 0, "conduction_spin_splitting_meV": 0, "conduction_spin_splitting_coefficient_α_eV_Å": 0}, "structure": {"cell": {"a": 2.899, "c": 10.825}, "sites": [["Mg", "1a", 0, 0, 0], ["Zn", "1b", 0, 0, 0.5], ["Mo", "2c", 0, 0, 0.2503], ["N", "2d", "1/3", "2/3", 0.1295], ["N", "2d", "1/3", "2/3", 0.3697]], "relaxed_in": "r²SCAN", "starting_structure": "a calculated one from the Open Quantum Materials Database"}, "ground_state": {"method": "r²SCAN", "program": "dft", "energy_above_hull_meV_per_atom": 60, "magnetic_order": "none"}, "notes_on_the_results": {"notes": ["Without the coupling, neither edge is a threefold level that lies clear of the other bands, so no split-off energy is given.", "The remaining notes are on the crystal's structure and ground state.", "At its size, the gap in r²SCAN is typically 20 to 40% too narrow, by our tests, and can be under half the real one."]}, "run_times": {"this_property": ["r²SCAN+SOC single point with band energies (8 atoms, 225 k-points, with a search for the band edges over many further k-points): 8 s on 16 vCPUs (Intel Xeon)."]}}